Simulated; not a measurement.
{"series": "Wet etching of B(OH)₂–NHBH₂, with 3 further water molecules", "what_changes": "the etchant", "about": "These values are gathered from the members' own records, and the series may have further members that aren't given here. A pair of members is compared in the methods that have both. The methods disagree on it if two put it in opposite orders, each by more than any stated margin, and it's otherwise too close to tell if one is within that margin. Signs are counted likewise. A percentage is null where the mean size is within the margin. Agreement between methods doesn't show that they're right.", "quantities": [{"quantity": "the free-energy barrier at 25 °C, in kJ/mol, as the largest rise from the separate reactants, their complex or an intermediate", "methods_and_checks": ["Each cluster is a free molecule, whose name gives the bond that breaks after a dash, or as atoms 1 and 2 of its SMILES, and one step's rate isn't a film's etch rate. The functionals' values are def2-TZVPD single points by PySCF 2.15.1, in SMD water unless another continuum is named, on B3LYP-D4's structures, which a learned potential proposed, and with B3LYP-D4's vibrations. Any CCSD(T) is Psi4 1.11's DLPNO, with MP2's correction to the basis limit and ωB97M-V's solvation. The separate reactants are the cluster alone, and the etchant with its waters, each at 1 mol/L but for water, which is pure. Every method's barrier is along the path whose top is the lowest found by ωB97M-V, though it may start from a minimum beside that path, and every method's highest free energy is on that same path, which needn't be the lowest by the other methods. These calculations missed their check against measurements. ωB97M-V's barriers are 13 kJ/mol (17%) off on average for molecules in water, and order 49 of 53 clearly different pairs rightly, but its differences are about as far off as the measured ones are large. Against films' etch rates it's 27 kJ/mol (30%) off for Si, Ge and their compounds, and 44 (54%) too low for metals' oxides. It orders only 24 of 35 clear pairs of films rightly, and wrongly makes nitride faster than silica in dilute HF, and Ge slower than Si in H₂O₂.", {"for": ["OH⁻", "H₃O⁺ (hydrolysis)", "water, helped by H₃PO₄"], "about": "Water's own path also runs in such a bath, so a barrier above water's doesn't mean that this etchant slows the step."}, {"for": ["H₃O⁺ (hydrolysis)"], "about": "H₃O⁺ has to stay beside the bond, and one of its own few waters attacks, so its barrier is probably higher than in a bath. "}, {"for": ["HF with H₃O⁺"], "about": "The etchant's parts start together, and the cost of bringing them together from a dilute bath is left out."}], "members": [{"member": "water", "note": "Associative. Its record lists a doubt.", "ωB97M-V": 101.2, "PBE0-D3(BJ)": 93.9, "r²SCAN-D4": 87.0, "LC-ωPBE-D3(BJ)": 93.5, "CCSD(T)": 108.4, "ωB97M-V in C-PCM": 115.7}, {"member": "OH⁻", "note": "Associative.", "ωB97M-V": 82.0, "PBE0-D3(BJ)": 76.0, "r²SCAN-D4": 70.2, "LC-ωPBE-D3(BJ)": 77.6, "CCSD(T)": 87.5, "ωB97M-V in C-PCM": 90.1}, {"member": "H₃O⁺ (hydrolysis)", "note": "Associative.", "PBE0-D3(BJ)": 98.8, "r²SCAN-D4": 94.5, "LC-ωPBE-D3(BJ)": 99.8, "CCSD(T)": 106.5, "ωB97M-V in C-PCM": 110.8}, {"member": "HF", "note": "Associative.", "ωB97M-V": 68.9, "PBE0-D3(BJ)": 63.9, "r²SCAN-D4": 57.2, "LC-ωPBE-D3(BJ)": 65.2, "CCSD(T)": 73.9, "ωB97M-V in C-PCM": 71.8}, {"member": "F⁻", "note": "Associative.", "ωB97M-V": 114.4, "PBE0-D3(BJ)": 112.6, "r²SCAN-D4": 102.2, "LC-ωPBE-D3(BJ)": 119.8, "CCSD(T)": 119.1, "ωB97M-V in C-PCM": 111.9}, {"member": "HF₂⁻", "note": "Associative.", "ωB97M-V": 74.3, "PBE0-D3(BJ)": 72.8, "r²SCAN-D4": 62.8, "LC-ωPBE-D3(BJ)": 76.6, "CCSD(T)": 79.9, "ωB97M-V in C-PCM": 72.2}, {"member": "HF with H₃O⁺", "note": "Associative. Its zero leaves out the coming together of HF and H₃O⁺ from a dilute bath, whose free energy is +21 kJ/mol by ωB97M-V at 1 mol/L, from three waters round each.", "ωB97M-V": 59.5, "PBE0-D3(BJ)": 62.6, "r²SCAN-D4": 56.9, "LC-ωPBE-D3(BJ)": 64.3, "CCSD(T)": 65.3, "ωB97M-V in C-PCM": 63.7}, {"member": "H₃PO₄", "note": "Associative.", "ωB97M-V": 91.1, "PBE0-D3(BJ)": 78.4, "r²SCAN-D4": 74.2, "LC-ωPBE-D3(BJ)": 80.1, "ωB97M-V in C-PCM": 98.9}, {"member": "water, helped by H₃PO₄", "note": "Associative.", "ωB97M-V": 85.2, "PBE0-D3(BJ)": 71.8, "r²SCAN-D4": 65.9, "LC-ωPBE-D3(BJ)": 74.3, "ωB97M-V in C-PCM": 88.2}]}, {"quantity": "the path's highest free energy above the separate reactants at 25 °C, in kJ/mol", "methods_and_checks": ["Each cluster is a free molecule, whose name gives the bond that breaks after a dash, or as atoms 1 and 2 of its SMILES, and one step's rate isn't a film's etch rate. The functionals' values are def2-TZVPD single points by PySCF 2.15.1, in SMD water unless another continuum is named, on B3LYP-D4's structures, which a learned potential proposed, and with B3LYP-D4's vibrations. Any CCSD(T) is Psi4 1.11's DLPNO, with MP2's correction to the basis limit and ωB97M-V's solvation. The separate reactants are the cluster alone, and the etchant with its waters, each at 1 mol/L but for water, which is pure. Every method's barrier is along the path whose top is the lowest found by ωB97M-V, though it may start from a minimum beside that path, and every method's highest free energy is on that same path, which needn't be the lowest by the other methods. These calculations missed their check against measurements. ωB97M-V's barriers are 13 kJ/mol (17%) off on average for molecules in water, and order 49 of 53 clearly different pairs rightly, but its differences are about as far off as the measured ones are large. Against films' etch rates it's 27 kJ/mol (30%) off for Si, Ge and their compounds, and 44 (54%) too low for metals' oxides. It orders only 24 of 35 clear pairs of films rightly, and wrongly makes nitride faster than silica in dilute HF, and Ge slower than Si in H₂O₂.", {"for": ["OH⁻", "H₃O⁺ (hydrolysis)", "water, helped by H₃PO₄"], "about": "Water's own path also runs in such a bath, so a barrier above water's doesn't mean that this etchant slows the step."}, {"for": ["H₃O⁺ (hydrolysis)"], "about": "H₃O⁺ has to stay beside the bond, and one of its own few waters attacks, so its barrier is probably higher than in a bath. "}, {"for": ["HF with H₃O⁺"], "about": "The etchant's parts start together, and the cost of bringing them together from a dilute bath is left out."}], "members": [{"member": "water", "ωB97M-V": 101.2, "PBE0-D3(BJ)": 93.9, "r²SCAN-D4": 87.0, "LC-ωPBE-D3(BJ)": 93.5, "CCSD(T)": 108.4, "ωB97M-V in C-PCM": 115.7}, {"member": "OH⁻", "ωB97M-V": 75.8, "PBE0-D3(BJ)": 73.7, "r²SCAN-D4": 65.5, "LC-ωPBE-D3(BJ)": 75.8, "CCSD(T)": 78.7, "ωB97M-V in C-PCM": 77.8}, {"member": "H₃O⁺ (hydrolysis)", "PBE0-D3(BJ)": 98.8, "r²SCAN-D4": 94.5, "LC-ωPBE-D3(BJ)": 99.8, "CCSD(T)": 106.5, "ωB97M-V in C-PCM": 110.8}, {"member": "HF", "ωB97M-V": 68.9, "PBE0-D3(BJ)": 63.9, "r²SCAN-D4": 57.2, "LC-ωPBE-D3(BJ)": 65.2, "CCSD(T)": 73.9, "ωB97M-V in C-PCM": 71.8}, {"member": "F⁻", "ωB97M-V": 114.4, "PBE0-D3(BJ)": 112.6, "r²SCAN-D4": 102.2, "LC-ωPBE-D3(BJ)": 119.8, "CCSD(T)": 119.1, "ωB97M-V in C-PCM": 111.9}, {"member": "HF₂⁻", "ωB97M-V": 74.3, "PBE0-D3(BJ)": 72.8, "r²SCAN-D4": 62.8, "LC-ωPBE-D3(BJ)": 76.6, "CCSD(T)": 79.9, "ωB97M-V in C-PCM": 72.2}, {"member": "HF with H₃O⁺", "ωB97M-V": 59.5, "PBE0-D3(BJ)": 62.6, "r²SCAN-D4": 56.9, "LC-ωPBE-D3(BJ)": 64.3, "CCSD(T)": 65.3, "ωB97M-V in C-PCM": 63.7}, {"member": "H₃PO₄", "ωB97M-V": 91.1, "PBE0-D3(BJ)": 78.4, "r²SCAN-D4": 74.2, "LC-ωPBE-D3(BJ)": 80.1, "ωB97M-V in C-PCM": 98.9}, {"member": "water, helped by H₃PO₄", "ωB97M-V": 85.2, "PBE0-D3(BJ)": 71.8, "r²SCAN-D4": 65.9, "LC-ωPBE-D3(BJ)": 74.3, "ωB97M-V in C-PCM": 88.2}]}, {"quantity": "the free energy of the whole reaction with the neutral reagent, between separate molecules with no explicit water at 25 °C, in kJ/mol", "methods_and_checks": ["Each cluster is a free molecule, whose name gives the bond that breaks after a dash, or as atoms 1 and 2 of its SMILES, and one step's rate isn't a film's etch rate. The functionals' values are def2-TZVPD single points by PySCF 2.15.1, in SMD water unless another continuum is named, on B3LYP-D4's structures, which a learned potential proposed, and with B3LYP-D4's vibrations. Any CCSD(T) is Psi4 1.11's DLPNO, with MP2's correction to the basis limit and ωB97M-V's solvation. The separate reactants are the cluster alone, and the etchant with its waters, each at 1 mol/L but for water, which is pure.", "Against eight measured equilibria, ωB97M-V's net reactions are 28 kJ/mol (109%) too favourable for the four in which HF replaces a borate's OH, and 6 (47%) off on average for the rest.", {"for": ["HF"], "about": "Against the NBS tables (Wagman et al., J. Phys. Chem. Ref. Data 11, Suppl. 2, 1982), ωB97M-V in SMD hydrates a lone HF 14 kJ/mol (43%) too weakly, and a water 4 kJ/mol (16%) too strongly, which by itself makes the side with HF too high."}], "members": [{"member": "water", "ωB97M-V": -46.1, "PBE0-D3(BJ)": -44.9, "r²SCAN-D4": -48.3, "LC-ωPBE-D3(BJ)": -45.9, "CCSD(T)": -44.0, "ωB97M-V in C-PCM": -50.4}, {"member": "HF", "ωB97M-V": -60.4, "PBE0-D3(BJ)": -58.0, "r²SCAN-D4": -64.5, "LC-ωPBE-D3(BJ)": -58.8, "CCSD(T)": -57.8, "ωB97M-V in C-PCM": -61.8}, {"member": "H₃PO₄", "ωB97M-V": -28.8, "PBE0-D3(BJ)": -26.2, "r²SCAN-D4": -29.7, "LC-ωPBE-D3(BJ)": -27.9, "CCSD(T)": -27.8, "ωB97M-V in C-PCM": -32.9}], "agreement": {"margin": 4.0, "all methods": {"on_each_member's_sign": {"agree": 3, "disagree": 0}, "on_each_pair's_order": {"agree": 3, "disagree": 0}}, "PBE0-D3(BJ) against ωB97M-V": {"on_each_member's_sign": {"agree": 3, "disagree": 0}, "on_each_pair's_order": {"agree": 3, "disagree": 0}, "mean_difference": 2.07, "mean_absolute_difference_as_percent_of_the_mean_size": 4.6, "mean_absolute_difference_in_changes_between_members_as_percent_of_their_mean_size": 4.4}, "r²SCAN-D4 against ωB97M-V": {"on_each_member's_sign": {"agree": 3, "disagree": 0}, "on_each_pair's_order": {"agree": 3, "disagree": 0}, "mean_difference": -2.4, "mean_absolute_difference_as_percent_of_the_mean_size": 5.3, "mean_absolute_difference_in_changes_between_members_as_percent_of_their_mean_size": 10.1}, "LC-ωPBE-D3(BJ) against ωB97M-V": {"on_each_member's_sign": {"agree": 3, "disagree": 0}, "on_each_pair's_order": {"agree": 3, "disagree": 0}, "mean_difference": 0.9, "mean_absolute_difference_as_percent_of_the_mean_size": 2.0, "mean_absolute_difference_in_changes_between_members_as_percent_of_their_mean_size": 4.4}, "CCSD(T) against ωB97M-V": {"on_each_member's_sign": {"agree": 3, "disagree": 0}, "on_each_pair's_order": {"agree": 3, "disagree": 0}, "mean_difference": 1.9, "mean_absolute_difference_as_percent_of_the_mean_size": 4.2, "mean_absolute_difference_in_changes_between_members_as_percent_of_their_mean_size": 5.1}, "ωB97M-V in C-PCM against ωB97M-V": {"on_each_member's_sign": {"agree": 3, "disagree": 0}, "on_each_pair's_order": {"agree": 3, "disagree": 0}, "mean_difference": -3.27, "mean_absolute_difference_as_percent_of_the_mean_size": 7.2, "mean_absolute_difference_in_changes_between_members_as_percent_of_their_mean_size": 9.2}}}]}